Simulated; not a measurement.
{"formula": "Pb3Ga3SbSi2O14", "space_group": "P321", "property": "elastic stiffness", "method": {"name": "r²SCAN, from the stresses under small strains with the atoms relaxed, at 0 K", "program": "dft", "known_error": "In our tests of r²SCAN on semiconductors and insulators without moments, the bulk modulus was typically 6% from the measured one (167 crystals), and the shear modulus 4%, mostly too high (57)."}, "notes": ["The values leave out spin–orbit coupling.", "The remaining notes are on the crystal's structure and ground state.", "The gap in r²SCAN is typically 20 to 30% too narrow, by our tests.", "With spin–orbit coupling a gap in r²SCAN is usually too narrow, so it needn't be nearer the real one than the gap without."], "caution": "Some of these results are doubtful; see the notes after them.", "values": {"bulk_modulus_GPa": null, "shear_modulus_GPa": null, "young_modulus_GPa": null, "poisson_ratio": null, "elastically_stable": null, "elastic_constants_GPa": null, "density_g_per_cm3": 6.63}, "structure": {"cell": {"a": 8.362, "c": 5.095}, "sites": [["Pb", "3e", 0.4248, 0, 0], ["Ga", "3f", 0.7469, 0, 0.5], ["Sb", "1a", 0, 0, 0], ["Si", "2d", "1/3", "2/3", 0.4724], ["O", "2d", "1/3", "2/3", 0.7867], ["O", "6g", 0.0938, 0.2198, 0.7706], ["O", "6g", 0.173, 0.7013, 0.3426]], "relaxed_in": "r²SCAN", "starting_structure": "a calculated one from the Materials Cloud three-dimensional crystals database, as copied in the data set Massive Atomic Diversity"}, "ground_state": {"method": "r²SCAN", "program": "dft", "energy_above_hull_meV_per_atom": 0, "magnetic_order": "none"}, "notes_on_the_results": {"notes": ["Two cells with opposite strains lie on average 0.05 meV per atom lower than they would if their stress were linear in the strain, so the stresses give no reliable elastic constants. That happens where the structure is a shallow saddle at 0 K, so that a small strain of either sign tips its atoms off their places.", "A linear fit to the stresses all the same gives, in GPa, C₁₁ = 147, C₁₂ = 68.9, C₁₃ = 70.9, C₃₃ = 182, C₄₄ = 46.5, C₁₄ = −3.6 (atoms relaxed under strains of about 1%, x along a and y in the plane of a and b). Hill's mean of those gives a bulk modulus of 99.1 GPa and a shear modulus of 43.6 GPa. These numbers may be far off, and don't count as results."]}, "run_times": {"this_property": ["r²SCAN relaxation in a fixed cell for the elastic constants, 5 runs (23 atoms, 72 k-points): from 13 s (2 steps) to 57 s (10 steps) on 16 vCPUs (AMD EPYC), summing to 3.5 min."]}}